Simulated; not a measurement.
{"formula": "Sn3SeS3", "space_group": "Cmcm", "property": "orbital make-up of the electronic states", "method": {"name": "r²SCAN+rVV10, with Löwdin's projections of the states", "program": "our DFT code", "known_error": "In our tests on 61 crystals, our DFT code and VASP agreed within 0.05 eV on a centre and 1 point on a share nine times in ten, but another choice of orbitals often changes a share by 10 to 60% of itself, and typically moves a centre by 0.1 eV, or by 0.3 for an early metal's d and 0.7 for a metal's p."}, "notes": ["Our DFT code projects the states on free atoms' orbitals, made orthogonal by Löwdin's method, and our own script averages over energy, so counts and shares are approximate.", "A shell's centre is the mean energy of the middle 80% of its filled states, over all its element's atoms, and its marks are the means around their 10% and 90% points. Its count includes its share of the bonds, so a formally empty shell has one too.", "Energies are from the Fermi level, and states are counted down to −17 eV. A shell may have gaps between its marks, so its centre is a mean and needn't be a level. Weight in a distant band can pull a mark far out, and the centre too.", "Densities of states are of both spins, and are converged to about 5%, except beside narrow peaks and in dips. Those at the Fermi level are averaged over about 0.1 eV, so beside a steep edge they take in its tail.", "The rest of the states lies in shells that aren't named, such as most elements' outer s, or in no orbital, as between the atoms.", "These states are calculated without spin–orbit coupling, which would split Se 4p and Sn 5p."], "structure": {"cell": {"a": 11.273, "b": 11.175, "c": 5.52}, "sites": [["Sn", "4c", 0, 0.1339, 0.25], ["Sn", "8g", 0.2456, 0.3763, 0.25], ["Se", "4c", 0, 0.3726, 0.25], ["S", "4c", 0, 0.8826, 0.25], ["S", "8g", 0.2382, 0.1243, 0.25]], "relaxed_in": "r²SCAN+rVV10", "starting_structure": "a calculated one from the Alexandria database"}, "values": {"filled_shells": {"Sn 5s": {"electrons_per_atom": 1.7, "centre_eV": -6.35, "lower_mark_eV": -11.0, "upper_mark_eV": -0.7}, "Sn 5p": {"electrons_per_atom": 1.8, "centre_eV": null, "lower_mark_eV": null, "upper_mark_eV": -1.7}, "Se 4p": {"electrons_per_atom": 4.5, "centre_eV": -2.48, "lower_mark_eV": -5.8, "upper_mark_eV": -0.9}, "S 3p": {"electrons_per_atom": 4.6, "centre_eV": -3.75, "lower_mark_eV": -7.1, "upper_mark_eV": -1.5}}, "states_at_the_fermi_level_per_eV_per_atom": 0.38, "mean_states_per_eV_per_atom_in_ranges_from_the_fermi_level": {"−1.5 to 0 eV": 0.39, "−0.3 to 0 eV": 0.41, "0 to 0.3 eV": 0.42, "0 to 1.5 eV": 0.2}, "shares_at_the_fermi_level_percent": {"S 3p": 36, "Sn 5s": 29, "Se 4p": 16, "Sn 5p": 14, "the rest": 5}, "states_at_the_fermi_level_per_eV_per_atom_of_its_element": {"Sn 5s": 0.26, "Sn 5p": 0.13, "Se 4p": 0.42, "S 3p": 0.32}}, "ground_state": {"method": "r²SCAN+rVV10", "program": "our DFT code", "energy_above_hull_meV_per_atom": 127, "magnetic_order": "none"}, "notes_on_the_results": {"notes": ["Part of Sn 5p lies far down, among the s bands, which pull its lower mark down to −13.8 eV, and can pull its centre too, which comes out at −5.67 eV, so neither is given as a value.", "Within 1.5 eV of the Fermi level the density of states, per eV and atom and averaged over about 0.1 eV, is highest (0.50) at the lower end of that range. Within 1.5 eV of the Fermi level it is lowest (0.017) at +1.15 eV."]}, "run_times": {"this_property": ["Our DFT code, r²SCAN+rVV10 single point with density of states (14 atoms, 175 k-points, 972-point k-mesh for the density of states): 45 s on 16 vCPUs (Intel Xeon)."]}}